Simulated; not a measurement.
{"formula": "K2CeSe3", "space_group": "C2/m", "property": "spin–orbit splittings at the band edges", "method": {"name": "r²SCAN with spin–orbit coupling", "program": "dft", "known_error": "In our tests on 11 semiconductors with no atom heavier than tellurium, r²SCAN's split-off energies were typically 5% under the measured ones (in Carrier and Wei, arXiv:cond-mat/0403409), while its gaps are usually too narrow, and its spin splittings have had only one test against measurement (Sakano et al., arXiv:1205.3005)."}, "notes": ["The bands, and so the gap, were made self-consistent with spin–orbit coupling, with no atom moved.", "The crystal has an inversion, which with time reversal keeps every level twofold, so no band's spins are split.", "Coordinates of k are in the reciprocal axes of the conventional cell.", "The remaining notes are on the crystal's structure and ground state.", "r²SCAN leaves the 4f electron of trivalent Ce at the Fermi level, which can make an insulator a metal. A partly filled 4f shell has several states in r²SCAN, and a calculation can end in one that is up to 0.1 eV per atom above the lowest.", "The gap in r²SCAN+rVV10 is typically 20 to 30% too narrow, by our tests."], "caution": "The crystal's structure or ground state is in some doubt; see the notes after the results.", "structure": {"cell": {"a": 7.567, "b": 13.09, "c": 7.915, "beta": 108.74}, "sites": [["K", "2a", 0, 0, 0], ["K", "2d", 0, 0.5, 0.5], ["K", "4g", 0, 0.345, 0], ["Ce", "4h", 0, 0.1678, 0.5], ["Se", "4i", 0.2027, 0, 0.7095], ["Se", "8j", 0.2429, 0.1848, 0.2868]], "relaxed_in": "r²SCAN+rVV10", "starting_structure": "a calculated one, made by putting other elements into a structure from the Materials Project or the Crystallography Open Database and relaxing it with the learned potential PET-OMat"}, "values": {"r²SCAN_gap_without_the_coupling_eV": 1.27, "r²SCAN_gap_with_the_coupling_eV": 1.17, "valence_top_at": "Γ", "conduction_bottom_at": "near k = (0, 0.17, 0.5)", "valence_spin_splitting_meV": 0, "valence_spin_splitting_coefficient_α_eV_Å": 0, "conduction_spin_splitting_meV": 0, "conduction_spin_splitting_coefficient_α_eV_Å": 0}, "ground_state": {"method": "r²SCAN+rVV10", "program": "dft", "energy_above_hull_meV_per_atom": 0, "magnetic_order": "none"}, "notes_on_the_results": {"notes": ["Without the coupling, neither edge is a threefold level that lies clear of the other bands, so no split-off energy is given.", "The remaining notes are on the crystal's structure and ground state.", "Its Ce comes out tetravalent, with no moment, which is doubtful in a compound without N, O, F or Cl: in our tests Ce was trivalent in all 30 such compounds that had a gap and a measured structure, though most of their formulas ask for that. So the real crystal, if it exists, may have moments on Ce, and then a narrower gap or none, whatever the method's usual error."]}, "run_times": {"this_property": ["r²SCAN single point, 2 runs (12 atoms): 25 s (3×3×3 k-mesh) and 43 s (96 k-points) on 4 vCPUs (Intel Xeon).", "r²SCAN single point with band energies, 2 runs (12 atoms, 3×3×3 k-mesh): 10 s (bands at 53 k-points) and 13 s (bands at 73 k-points) on 16 vCPUs (AMD EPYC).", "r²SCAN+SOC single point with band energies (12 atoms, 3×3×3 k-mesh, with a search for the band edges over many further k-points): 12 s on 16 vCPUs (AMD EPYC).", "Together these used 14 vCPU-minutes."]}}